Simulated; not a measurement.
{"formula": "SnSe", "space_group": "Pnma", "property": "the elastic constants, and the bulk, shear and Young's moduli", "method": {"name": "small strains, starting from the crystal as relaxed in r²SCAN+rVV10", "program": "our DFT code", "run_in": "r²SCAN+rVV10", "as_run": ["Our DFT code strained the relaxed crystal, in r²SCAN+rVV10."], "by_quantity": ["bulk modulus: r²SCAN+rVV10, Hill's mean"], "in_general": "The cell is strained slightly along each independent direction, its atoms are relaxed, and the elastic constants are read from the stresses, in the ground state's own method and magnetic order. The moduli are Hill's means for a dense polycrystal at 0 K. They say how a perfect crystal gives at first, and nothing of when it yields or breaks. Our DFT code, VASP or ABINIT gives the forces and stresses, and our own scripts fit the constants to them. Outside our DFT code they also relax the atoms, and they correct VASP's stress for its cutoff."}, "notes": ["Our DFT code strained the relaxed crystal, in r²SCAN+rVV10."], "values": {"bulk_modulus_in_GPa": 31, "shear_modulus_in_GPa": 20, "Young's_modulus_in_GPa": 48}, "structure": {"cell": {"a": 11.528, "b": 4.121, "c": 4.576}, "sites": [["Sn", "4c", 0.1179, 0.25, 0.1161], ["Se", "4c", 0.3536, 0.25, 0.0145]], "relaxed_in": "r²SCAN+rVV10", "starting_structure": "a calculated one from the Materials Project"}, "notes_on_the_results": {"notes": ["Elastic constants in GPa (atoms relaxed under strains of about 1%, x along a and y in the plane of a and b): C₁₁ = 56.3, C₁₂ = 12.1, C₁₃ = 17.5, C₂₂ = 76.6, C₂₃ = 31.7, C₃₃ = 34.7, C₄₄ = 35.8, C₅₅ = 21.3, C₆₆ = 18.7.", "A polycrystal, by Hill's mean: bulk modulus 30.7 GPa, shear modulus 19.5 GPa, Young's modulus 48.4 GPa, Poisson's ratio 0.24."]}, "run_times": {"this_calculation": ["Our DFT code, r²SCAN+rVV10 relaxation in a fixed cell for the elastic constants, 6 runs (8 atoms, 80 k-points): from 21 s (5 steps) to 56 s (6 steps) on 16 vCPUs, summing to 3.8 min.", "Our DFT code, r²SCAN+rVV10 relaxation in a fixed cell for the elastic constants (8 atoms, 80 k-points, 3 steps): 81 s on 4 vCPUs (Intel Xeon).", "Together these used 67 vCPU-minutes."]}}